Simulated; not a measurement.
{"formula": "LaVO4", "space_group": "P4/nbm", "property": "electric field gradients and quadrupole couplings", "method": {"name": "r²SCAN", "program": "dft", "known_error": "In our tests on 74 crystals, 83 quadrupole couplings of various elements lay typically 10% from the measured ones, and within 25% four times in five, though small ones can be far off."}, "notes": ["The gradients are for atoms at rest. Vzz is the tensor's principal value of largest size. A coupling is the size of eQVzz/h, for the isotope's tabulated quadrupole moment Q (Stone, IAEA, INDC(NDS)-0833, 2021).", "The remaining notes are on the crystal's structure and ground state.", "In our tests on thirteen oxides of pentavalent V, the gap in r²SCAN was from 13% narrower than the measured one to 30% wider, and more often wider."], "caution": "The crystal's structure or ground state is in some doubt; see the notes after the results.", "structure": {"origin_choice": 2, "cell": {"a": 5.789, "c": 4.788}, "sites": [["La", "2a", 0.25, 0.25, 0], ["V", "2d", 0.75, 0.25, 0.5], ["O", "8m", 0.0877, 0.9123, 0.2705]], "relaxed_in": "r²SCAN", "starting_structure": "a guess, made by putting other elements into a known structure and scaling its cell"}, "values": {"sites": {"La": {"Vzz_1e21_V_per_m2": 12.5, "asymmetry": 0.0, "isotope": "139La", "quadrupole_coupling_size_MHz": 62.1, "highest_NQR_line_MHz": 13.3}, "V": {"Vzz_1e21_V_per_m2": -6.16, "asymmetry": 0.0, "Vzz_axis": "along c", "isotope": "51V", "quadrupole_coupling_size_MHz": 7.75, "highest_NQR_line_MHz": 1.66}, "O": {"Vzz_1e21_V_per_m2": -3.54, "asymmetry": 0.66, "isotope": "17O", "quadrupole_coupling_size_MHz": 2.19, "highest_NQR_line_MHz": 0.613}}}, "ground_state": {"method": "r²SCAN", "program": "dft", "energy_above_hull_meV_per_atom": 69, "magnetic_order": "none"}, "notes_on_the_results": {"notes": ["By Löwdin's projections, V's d orbitals hold 3.24 electrons, and dxy + dx²−y² − (dxz + dyz)/2 − dz² is −0.10, with z along the axis of Vzz. These counts move charge from anions to cations, so they compare only between sites with like neighbours, and to about 0.03 electron. A positive imbalance makes Vzz more positive, but uneven p orbitals, which aren't counted, often outweigh it.", "The remaining notes are on the crystal's structure and ground state.", "The crystal's relaxation began in space group P2/c with 12 atoms in the primitive cell, and ended within 0.03 Å of the higher symmetry of space group P4/nbm.", "The crystal lies 69 meV per atom above another structure of this formula, one from the Materials Project in space group I4_1/amd.", "Another structure of this formula, a measured one (COD 2300278) in space group P2_1/c, lies 59 meV per atom below the crystal."]}, "run_times": {"this_property": ["r²SCAN single point with electric field gradients (12 atoms, 240 k-points): 19 s on 4 vCPUs (AMD EPYC).", "r²SCAN single point (12 atoms, 240 k-points): 27 s on 4 vCPUs (AMD EPYC).", "Together these used 3.1 vCPU-minutes."]}}